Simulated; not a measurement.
{"formula": "MgH4S2I2", "space_group": "Cmm2", "property": "electric field gradients and quadrupole couplings", "method": {"name": "r²SCAN+rVV10", "program": "dft", "known_error": "In our tests on 74 crystals, 83 quadrupole couplings of various elements lay typically 10% from the measured ones, and within 25% four times in five, though small ones can be far off."}, "notes": ["The gradients are for atoms at rest. Vzz is the tensor's principal value of largest size. A coupling is the size of eQVzz/h, for the isotope's tabulated quadrupole moment Q (Stone, IAEA, INDC(NDS)-0833, 2021).", "Spin–orbit coupling is left out, which can move the gradients at and beside I. In our tests it moved some heavy elements' by next to nothing, and Bi's in Bi₂Se₃ by over half.", "Our tests had no ²H.", "The remaining notes are on the crystal's structure and ground state.", "The gap in r²SCAN+rVV10 is typically 20 to 30% too narrow, by our tests.", "With spin–orbit coupling a gap in r²SCAN+rVV10 is usually too narrow, so it needn't be nearer the real one than the gap without."], "values": {"sites": {"Mg": {"Vzz_1e21_V_per_m2": -0.55, "asymmetry": 0.12, "isotope": "25Mg", "quadrupole_coupling_size_MHz": 2.62, "highest_NQR_line_MHz": 0.785}, "H": {"Vzz_1e21_V_per_m2": 1.98, "asymmetry": 0.12, "isotope": "2H", "quadrupole_coupling_size_MHz": 0.137, "highest_NQR_line_MHz": 0.107}, "S": {"Vzz_1e21_V_per_m2": -19.1, "asymmetry": 0.68, "isotope": "33S", "quadrupole_coupling_size_MHz": 32.1, "highest_NQR_line_MHz": 17.2}, "I": {"Vzz_1e21_V_per_m2": -14.9, "asymmetry": 0.25, "Vzz_axis": "along a", "isotope": "127I", "quadrupole_coupling_size_MHz": 247, "highest_NQR_line_MHz": 73.3}}}, "structure": {"cell": {"a": 9.049, "b": 10.057, "c": 4.113}, "sites": [["Mg", "2a", 0, 0, 0], ["H", "8f", 0.1732, 0.4024, 0.1466], ["S", "4d", 0.2891, 0, 0.9356], ["I", "4e", 0, 0.2041, 0.4909]], "relaxed_in": "r²SCAN+rVV10", "starting_structure": "a guess, made by putting other elements into another crystal's structure, and relaxing or resizing it with learned potentials"}, "ground_state": {"method": "r²SCAN+rVV10", "program": "dft", "energy_above_hull_meV_per_atom": 0, "magnetic_order": "none"}, "notes_on_the_results": {"notes": ["By Löwdin's projections, I's p orbital along the axis of Vzz holds 1.94 electrons, and the two across it 1.87 each on average. These counts move charge from anions to cations, so they compare only between sites with like neighbours, and to about 0.03 electron. In our tests an imbalance of under 0.2 electron followed the gradient poorly.", "The remaining notes are on the crystal's structure and ground state.", "The crystal's relaxation began in space group P1 with 9 atoms in the primitive cell, and ended within 0.03 Å of the higher symmetry of space group Cmm2."]}, "run_times": {"this_property": ["r²SCAN+rVV10 single point with electric field gradients (9 atoms, 192 k-points): 7 s on 16 vCPUs (AMD EPYC).", "r²SCAN+rVV10 single point (9 atoms, 192 k-points): 7 s on 16 vCPUs (AMD EPYC).", "Together these used 3.7 vCPU-minutes."]}}